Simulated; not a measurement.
{"formula": "CaTiSiO5", "space_group": "C2/c", "property": "refractive index and optical absorption", "method": {"name": "r²SCAN by independent particles, moved to HSE06's gap, without excitons, local fields, phonons or spin–orbit coupling", "program": "dft", "known_error": "In our tests on 54 crystals with direct gaps over 1.2 eV, it missed the refractive index measured below the gap by 3% on average, while Abbe numbers were about a quarter too high, and absorption near the edge was often only half the measured."}, "notes": ["The onsets share the error of HSE06's gap. In our tests on 35 oxides of early transition metals to which it gave over 4 eV, HSE06's gap was always wider than the measured one, mostly an edge of absorption, by 1.0 eV on average.", "Coordinates of k are in the reciprocal axes of the conventional cell.", "The remaining notes are on the crystal's structure and ground state.", "A measured crystal that otherwise matches it is reported with a distortion to a lower symmetry, which the calculated one lacks.", "In a wide-gap oxide of Ti, V, Nb, Ta, Mo or W, the gap in r²SCAN is typically 0 to 15% below the measured edge of absorption, by our tests."], "values": {"refractive_index_at_long_wavelengths": 1.94, "electronic_permittivity": 3.77, "refractive_index_at_589_nm": 1.99, "refractive_index_at_589_nm_by_polarisation": {"perpendicular to the bc plane": 1.93, "along b": 1.94, "along c": 2.11}, "birefringence_at_long_wavelengths": 0.157, "birefringence_at_589_nm": 0.181, "abbe_number": 27, "onset_of_direct_absorption_at_1_per_μm_eV": 4.79, "onset_above_band_gap_eV": 0.1, "onset_of_direct_absorption_at_10_per_μm_eV": 4.96, "direct_absorption_at_589_nm_per_μm": 0, "efficiency_of_an_ideal_solar_cell_0.5_μm_thick_by_direct_absorption_percent": 0.0}, "measured": ["Measured: refractive index 2.034 (sphene (titanite), at 589 nm, greatest principal value).", "Measured: refractive index 1.9 (sphene (titanite), at 589 nm, least principal value).", "Measured: refractive index 1.907 (sphene (titanite), at 589 nm, middle principal value).", "Measured: refractive index 1.9933 (titanite, single crystal, at 656.3 nm, greatest principal value).", "Measured: refractive index 1.8886 (titanite, single crystal, at 589 nm, middle principal value).", "Measured: refractive index 1.86 (titanite, at 589 nm, least principal value).", "Measured on CaTiSiO5 (titanite (sphene), P21/c): size of the birefringence 0.13 (single crystal).", "Measured on CaTiSiO5 (sphene, P21/c): size of the birefringence 0.14 (single crystal, representative value for natural mineral).", "Measured on CaTiSiO5 (titanite, P21/c): size of the birefringence 0.134 (single crystal, at 589 nm)."], "structure": {"cell": {"a": 6.574, "b": 8.698, "c": 7.038, "beta": 113.81}, "sites": [["Ca", "4e", 0, 0.3296, 0.25], ["Ti", "4a", 0, 0, 0], ["Si", "4e", 0, 0.681, 0.25], ["O", "4e", 0, 0.0702, 0.25], ["O", "8f", 0.1013, 0.2125, 0.6169], ["O", "8f", 0.1853, 0.4352, 0.9102]], "relaxed_in": "r²SCAN", "starting_structure": "a measured one from the Crystallography Open Database"}, "ground_state": {"method": "r²SCAN", "program": "dft", "energy_above_hull_meV_per_atom": 0, "magnetic_order": "none"}, "notes_on_the_results": {"notes": ["Every transition is moved up by 1.20 eV, which makes the least direct gap 4.78 eV, as in HSE06. The band gap in HSE06 is 4.69 eV, and without phonons nothing is absorbed between the two.", "The transition across r²SCAN's least direct gap, at a point near k = (0, 0.23, 0), is weak: its Kane energy 2|p|²/m is 0.42 eV, as a mean over polarisations. The first transition at that point whose mean Kane energy is 1 eV or more lies 0.45 eV higher.", "Some polarisation reaches 1 per μm at 4.78 eV, and at 4.92 eV all of them do, a spread of 0.14 eV. The first polarisation lies at 4° from c and the last along b, 90° apart.", "Up to 12 eV, the mean ε₂, smoothed, has peaks of 5.9 at 5.7 eV and 3.5 at 10.8 eV.", "The remaining notes are on the crystal's structure and ground state.", "The crystal's relaxation began in space group P2_1/c with 32 atoms in the primitive cell, and ended within 0.03 Å of the higher symmetry of space group C2/c."]}, "run_times": {"this_property": ["HSE06 single point with band energies (16 atoms, 30 k-points, bands at 8 k-points): 20 s on 16 vCPUs (AMD EPYC).", "r²SCAN single point with independent-particle optics, 2 runs (16 atoms, 100 k-points): 14 s (1 k-point for the optics, 47 empty bands) and 3.3 min (63 empty bands) on 4 vCPUs (AMD EPYC).", "Together these used 19 vCPU-minutes."]}}